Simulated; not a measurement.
{"film": "Ni2Al3", "face": "Ni₂Al₃(10-11)", "precursor": "Ni(PF3)4", "co_reactants": ["Al(CH3)2Cl", "H2"], "about": "A calculated cycle of thermal atomic layer deposition (ALD), in growth on one face of the film itself, so it says nothing of nucleation on another material. Its values are calculated, and use a measurement only where they say so. The precursor and the process may never have been tried, and volatility wasn't calculated. * marks an adsorbed species, (g) a gas and (s) a solid. Formulas show which atoms are joined, and no multiple bonds.", "caveat": "In rev-vdW-DF2's tests of this slab with Cl, CO and an adatom, a finer k-mesh than the energies' moved an energy of adsorption by up to 0.01 eV (0.9%), a wider cell (where the site was the same) by 0.01 eV (0.9%), and more held layers by 0.04 eV (2.9%), where the percentages are of those energies' mean size.", "series": ["Thermal ALD on Ni₂Al₃(10-11) with Al(CH3)2Cl and then H2, in which the metal's precursor changes", "Thermal ALD on Ni₂Al₃(10-11) from Ni(PF3)4, in which the co-reactant changes", "Thermal ALD from Ni(PF3)4 and Al(CH3)2Cl and then H2, in which the film or its face changes"], "conditions": "Ni(PF3)4 at 10 Pa for 2 s, then Al(CH3)2Cl at 100 Pa for 10 s, then H2 at 100 Pa for 10 s, each followed by 5 s in vacuum. Single Al(CH3)2Cl units are in equilibrium with larger molecules, which are taken to land as such units with no barrier.", "method": {"slab": "The slab was cut from the crystal at rev-vdW-DF2's lattice (a = 4.023, c = 4.895 Å), and is 8.5 Å thick, with its lowest 56% of atoms held and Al outermost. In rev-vdW-DF2 it had the lowest surface energy of 27 endings of 9 low-index faces that aren't polar, each in its smallest cell, at chemical potentials midway between those of the film's equilibria with its two neighbouring solids.", "dft": "Plane-wave PAW DFT in our DFT code. Each adsorbed fragment and each step was calculated alone on a slab about 11 to 14 Å wide. Learned potentials proposed poses and paths, and rev-vdW-DF2 gave the structures and the adsorbates' harmonic vibrations. r²SCAN+rVV10, optB88-vdW and RPBE are single points on those. optB88-vdW is close kin to rev-vdW-DF2, so their agreement shows little. RPBE has no dispersion, and can leave a molecule unbound on those structures, which acts as a false barrier to its landing, so its kinetics means little for bulky precursors.", "network": "The steps were listed by rule: the loss of each ligand, the scissions of small fragments, chosen transfers of H and of ligands, and the ways to volatile products. A step outside that list may be faster. A metal complex or silane that any of our cycles doses is taken only in the pose in which it lands, even where a step makes it on the face. Some have a form that is lower by 0.2 to about 2 eV, so such a step can be far too slow. No step here joins C* to C2*, which can matter. The co-reactant by itself runs on all this cycle's steps, which depend on the precursor's ligands, so its own deposit, and whether growth counts as self-limited, can differ greatly between cycles on one face.", "rates": "Harmonic transition-state theory, on the adsorbates' own modes less a saddle's lowest, with those under 50 cm⁻¹ raised to that, and ideal gases with their full entropy. There's no tunnelling, and equivalent paths count once. Diffusion and a molecule's landing in its adsorbed state are assumed to have no barrier. An atom joins or leaves a solid, with no barrier, as a bare adatom. On a flat face a lone one usually lies well above the solid, so the last ligand may leave more easily at a real step or island. A metal atom can also do so with one of the face's O, as at a kink, and in a further run with one halogen. Either can give etching, which may or may not be real. Where DFT's layers of a compound film's own elements, or of Al or Zn, gather into islands, atoms also pass straight between those and the solids, which can speed etching as well as growth, though a step's values are a lone adatom's. Other atoms first have to leave theirs.", "simulation": "Our own mean-field rate equations, with 15 sites a nm² and nothing fitted to measurements, ran from the clean face for up to 100 cycles. Residues can go on building up for thousands, so even a growth that isn't marked as still changing may later fall, or stop. By-products never return, one with a metal, Si or B but no C or H leaves no faster than its vapour pressure in that functional allows (where it isn't also a reactant, and the calculated solids and 100 Pa of O2 can make it up; RPBE's is often many powers of ten above the others', and can give false etching), and the face keeps its structure. In a cycle, residues stay on top and block the face, and a solid that their chemical potentials favour is only noted. The precursor was also run by itself, on the steps that all its cycles on this face share, and once more with its metal's carbides, nitrides, oxides and phosphides free to grow and one atomic layer of the film within reach. Any carbon of its own can also become graphite, with no barrier, in a third such run, and in no other. In those three its own O, and its N except on a nitride, are crowded as its other fragments are. No other solid has a surface of its own, so the model can miss the growth of an oxide that ends a real window. The cycles ended sooner only where they repeated exactly, or were very slow to integrate. Any others are marked as still changing if their deposit varied by over 5% plus 0.005 atoms a nm² in the last 30, unless they swing. A swing's mean can depend on the time steps. The metal and each calculated compound of the film's two elements can grow, with no barrier to nucleation or to mixing, though a bare metal atom reaches a compound only through its pure solid, and one atomic layer of the earlier film can react in each cycle, or in the whole of a reactant's run by itself. Many windows rest on that depth. Bare foreign adatoms that are under 1e-20 a site name no solid, unless the face also holds islands of them, or bare carbon chains.", "crowding": "A fragment's binding weakens as in DFT's layers of it, or of one with the same two or more atoms other than H, and steeply beyond the densest, which a small cell can make too sharp for a large ligand. Any other, and NH3, is raised by the layer's spreading pressure times its van der Waals footprint, and if it's volatile by at most its binding. Any attraction in DFT's layers is left out, unless single atoms gather into islands. A gas with a calculated vapour pressure counts as volatile above 1e-4 Pa, a sharp switch that can itself start or stop the growth. Only this cycle's own layers lend their curves, so another cycle on this face may crowd the same fragment differently. A molecule that may lie on top of the layer takes almost no room, so one that evaporates slowly can pile up past a layer. A metal complex's saddle is raised as its reactants are, and any other by the mean of its two sides. There are no hydrogen bonds between unlike species, so NH3 and H2O are hindered too much. In 5678 of our rev-vdW-DF2 calculations of a fragment or a saddle in a layer of another, made after this rule was chosen, the mean rise was 0.52 eV, and 0.80 eV by this rule, whose mean error was 0.50 eV (77% of the rises' mean size). 40% of those layers were of O, CO, Cl or F, and 75% on pure metals. A full layer can jam, since a step's products need their whole size in it, which can give a false lack of growth. Growth can be very sensitive to those sizes: making one residue 7% smaller cut one cycle's a hundredfold, and giving fragments that differ only in H their own sizes, in place of one, moved some onsets by over 200 K, in several functionals alike. The model also assumes that H crowds only H, that bare metal atoms crowd only each other, that a co-reactant's own O, N, halogen, Si, B, Al or Zn species crowd only each other (but for O beside a halide or oxide precursor), and that all the rest crowd each other. In DFT's layers those groups do crowd each other. The assumption stands in for a real layer's defects and for reactions on top of it, so the groups' amounts can add up to more than a real face holds. One further run has a single group."}, "checks_against_measurements": ["This model missed our pass mark against published processes (70% of each outcome right, and temperatures within 50 K, better than guessing their median and 75% in order). So did an earlier version, whose cases guided its changes. It ran at its own doses, on flat faces, and is fitted to no case, but wasn't built blind to any. Growth counted, self-limited or not, at any temperature that the paper tried, unless one foreign solid stayed favoured. The figures are rev-vdW-DF2's. Its new cases are too few for a pass. Of 6 processes that grew the metal, it grew it in 3, but all of those are just old cases with one more dose. In 6 that grew an oxide or a nitride, it grew no metal, but nothing else either. For 7 precursors, its temperatures of decomposition were a mean 219 K from the published ones (42% of the absolute temperature; +162 K with its sign), or 120 K (23%; +40 K) if their carbon can become graphite, against 85 K for guessing their median. Many of the published ones are only upper bounds, and one is disputed. On the old cases, which are no test of the changes, it grew the metal in 19 of the 24 that did (RPBE in 4, and rev-vdW-DF2 in 2 if every adsorbate crowds every other), and wrongly in 3 of the 11 that didn't. It was off by 78 K (16%; +58 K) in 18 lowest reported temperatures of growth, against 47 K for guessing, and by 267 K (50%; +255 K) in 8 of decomposition, or 126 K (24%; +37 K) with graphite, against 86 K. Temperatures outside 50 to 650 °C count as those ends, and without graphite 9 of the 15 precursors didn't decompose below 650 °C. Most of the processes that grew the metal burn the ligands of Ru, Rh or Ir, and none confirms the model's growth from a chloride, or of a silicide or an aluminide.", "The model also missed our pass mark on published processes for Co, Cu, Ni, Pt, W and four nitrides, with no silicide or aluminide among them. They were listed beforehand, but the model was then changed after runs on closely related cycles, and a few weren't calculated. In rev-vdW-DF2 it grew the metal in 13 of 15 that did (7 if every adsorbate crowds every other, and 4 in RPBE), though two of those were only a Cu precursor's own decomposition. The count stayed at 13 until more of nitrogen's steps were added, which made it 14, but that came after these results had been seen, so the gain is no test. It grew the metal in just 2 of 12 more that had been set aside as poorer tests. It grew a conducting nitride in 2 of 10 that did, and only from 450 °C. Of 28 that gave an oxide, another nitride or nothing, it wrongly grew the conductor in 11 (4 with that crowding), and nothing in 14. With O₂ or O₃ as the only co-reactant, all 12 processes of Co, Cu, Ni and W really gave oxides, but it gave the metal in 7. It was off by a mean 122 K (23% of the absolute temperature; +89 K with its sign) in 11 lowest reported temperatures of growth, most of all on the nitrides, against 79 K for guessing their median. In 11 temperatures of decomposition, many only bounds and none on Cu or Ni, it was off by 264 K (51%; +264 K), or 135 K (26%; +84 K) with graphite, against 66 K. Those figures count as 650 °C the 2 that didn't grow below that, and the 7 that didn't decompose (1 with graphite).", "Against the tabulated enthalpies of 26 whole reactions of 12 precursors (halides, carbonyls and RuO₄), for each molecule of precursor, the mean absolute error was 1.57 eV (47% of the mean size) in rev-vdW-DF2, 1.59 (47%) in r²SCAN+rVV10, 1.94 (57%) in optB88-vdW and 1.76 (52%) in RPBE. Every one was too far uphill in every method, so the methods' spread doesn't show this error. VASP repeated three of them in all but RPBE, and was a further 0.05 to 0.36 eV uphill (2% to 13% of the error). In rev-vdW-DF2, 93 differences between them of over 0.3 eV (5.1 on average) were 15% off, and 95% had the right sign. So rev-vdW-DF2 missed our pass mark (0.5 eV and 15%). For 3 that burn two precursors' ligands, the mean absolute error was 5.53 eV (8.9% of the mean size) in rev-vdW-DF2, 4.46 (7.1%) in r²SCAN+rVV10, 5.67 (9.1%) in optB88-vdW and 4.88 (7.8%) in RPBE. So rev-vdW-DF2 missed our pass mark (the same).", "Against 15 barriers of small molecules on Ru, Rh, Ir and NiAl, derived from measurements (three are those of functionals that match molecular beams, one of them RPBE), the mean absolute error was 0.41 eV (46% of the mean size) in rev-vdW-DF2, 0.50 (55%) in r²SCAN+rVV10, 0.35 (39%) in optB88-vdW and 0.16 (18%) in RPBE. On average rev-vdW-DF2 put the 7 from the gas 0.56 eV (77%) too low, the 5 splittings on the surface 0.29 eV (31%) too low and the 3 recombinations 0.28 eV (22%) too high. In rev-vdW-DF2, 29 differences between them of over 0.2 eV (0.87 on average) were 58% off, and 86% had the right sign. So rev-vdW-DF2 missed our pass mark (0.2 eV and 25%, with differences under 50% off and 85% right in sign). RPBE met it. Trends between faces are barely tested. No measured case had a halogen, a precursor or a large ligand, or was on Mo or a silicide.", "Against 9 binding energies of H, O and small molecules on Ru, Rh and Ir, derived from measurements, the mean absolute error was 0.33 eV (29% of the mean size) in rev-vdW-DF2, 0.49 (43%) in r²SCAN+rVV10, 0.33 (29%) in optB88-vdW and 0.29 (25%) in RPBE. In rev-vdW-DF2, all of them were too strong. RPBE's error is mostly that of NH₃ and two alkanes, which it binds too weakly or not at all. In rev-vdW-DF2, 7 differences between them of over 0.2 eV (0.61 on average) were 25% off, and 100% had the right sign. So rev-vdW-DF2 missed our pass mark (0.2 eV and 25%, with differences under 50% off and 85% right in sign). Trends between faces are barely tested. No measured case had a halogen, a precursor or a large ligand, or was on Mo or a compound."], "this_network": {"fragments": 70, "steps": {"with a saddle": 89, "with no saddle on their lowest proposed path": 3, "with an estimated top": 2, "dropped, since a fragment of theirs falls apart by itself": 2}, "layers": 15}, "how_steps_are_given": "Each functional's list is the reaction energy and the barrier (electronic, in eV), and log10 of the rate constant per second at 200, 300 and 400 °C. All are for the bare face, and count from reactants that lie apart, so crowding changes them. A rate is the constant times each reactant's coverage, and a landing's is for one site at its dose's pressure. The bonds and the prefactor are rev-vdW-DF2's, and the prefactor goes with the electronic barrier at 300 °C. The lists of fastest steps rank only scissions, chosen transfers and desorption, and not additions or most other reverse steps, which may be faster.", "cycle": {"simulation": "rev-vdW-DF2's at 400 °C", "outcome": "no growth of Ni2Al3, with solid C favoured; the co-reactant by itself, from the clean face, goes on depositing its own metal", "route": "A closed route for one unit of film, which doesn't run at any useful rate. It's pieced together from the commonest steps in any of that simulation's cycles, with a preference for taking up a co-reactant and for ordinary by-products. On balance this route takes up no H2.", "net": {"reaction": "2 Ni(PF3)4(g) + 27 [Al(CH3)2Cl]2(g) → Ni2Al3(s) + 24 Al(CH3)2F(g) + 27 Al(CH3)Cl2(g) + 33/2 C2H4(g) + 9/2 H2(g) + 8 PH3(g)", "electronic energy, and free energy at 200, 300 and 400 °C with each gas at 1 bar, in eV": {"rev-vdW-DF2": [33.88, -9.46, -17.48, -25.42], "r²SCAN+rVV10": [41.54, -1.79, -9.82, -17.76], "optB88-vdW": [34.74, -8.6, -16.62, -24.57], "RPBE": [22.33, -21.01, -29.03, -36.98]}, "agreement": "The functionals agree on the sign at 300 °C, where they differ by up to 19.21 eV, or 105% of its mean size.", "by_other_methods": {"about": "Enthalpy at 298 K, partly from measurement. The gases and the solid's free atoms are in each method, in Gaussians, with rev-vdW-DF2's vibrations. The atoms condense by their elements' measured enthalpies of sublimation (CRC Handbook, 2000), and a compound forms from its elements in rev-vdW-DF2. It has no spin–orbit coupling, whose lowering of a heavy atom would put deposition further downhill. No rate or simulation uses it. Against the tabulated enthalpies of 12 reductions of gaseous halides and oxides by H₂, the mean absolute error was 0.46 eV (20% of the mean size) in ωB97M-V, 0.55 (23%) in ωB97M(2) and 0.35 (15%) in CCSD(T). So ωB97M-V missed our pass mark (0.5 eV and 15%). On the 26 reactions by which the slabs' methods were checked, the mean absolute error was 0.72 eV (21% of the mean size) in ωB97M-V, 0.85 (25%) in ωB97M(2) and 0.32 (9.4%) in CCSD(T). On the 3 that burn ligands, the mean absolute error was 1.68 eV (2.7% of the mean size) in ωB97M-V, 1.68 (2.7%) in ωB97M(2) and 0.32 (2.1%) in CCSD(T) (on the 1 that gave a value). No scored case had Rh or Ir. The double hybrid ωB97M(2) can break down on Ni and Co complexes: it gives 4.0 eV for Ni(CO)4 → Ni + 4 CO, over twice CCSD(T)'s 1.9. No scored case had Co.", "enthalpy_at_25_°C_eV": {"CCSD(T)": 31.68, "ωB97M-V": 34.45, "ωB97M(2)": 38.15}}}, "doses": [{"dose": "Ni(PF3)4", "sum": "2 Ni(PF3)4(g) + 3 Al* → Ni2Al3(s) + 24 F* + 8 P*", "steps": [{"step": "Ni(PF3)4(g) → Ni(PF3)4*", "times": "2", "rev-vdW-DF2": [-0.5, 0.0, 3.6, 3.6, 3.3], "r²SCAN+rVV10": [-0.57, 0.0, 3.6, 3.6, 3.5], "optB88-vdW": [-0.68, 0.0, 3.6, 3.6, 3.5], "RPBE": [0.2, 0.2, -3.0, -2.4, -2.0]}, {"step": "Ni(PF3)4* → Ni(PF3)3* + PF3*", "times": "2", "note": "Its top isn't a converged saddle, but is held where a learned potential's was.", "rev-vdW-DF2": [-2.36, 5.4, 6.7, 7.6], "r²SCAN+rVV10": [-2.32, 0.97, 3.2, 4.9, 6.1], "optB88-vdW": [-2.4, 0.68, 6.4, 7.5, 8.3], "RPBE": [-1.64, 1.47, -2.0, 0.6, 2.4], "log10_prefactor": 13.5}, {"step": "Ni(PF3)3* → Ni(PF3)2* + PF3*", "times": "2", "note": "Its lowest proposed path had no saddle. Any further barrier is the height of a pose on that path over the lowest one.", "rev-vdW-DF2": [-2.0, 0.03, 12.8, 12.9, 13.0], "r²SCAN+rVV10": [-2.06, 0.0, 13.0, 13.1, 13.1], "optB88-vdW": [-2.03, 0.05, 12.5, 12.7, 12.8], "RPBE": [-1.81, 0.2, 11.0, 11.4, 11.7], "log10_prefactor": 13.2}, {"step": "Ni(PF3)2* → Ni(PF3)* + PF3*", "times": "2", "rev-vdW-DF2": [-0.39, 1.09, 1.4, 3.4, 4.8], "r²SCAN+rVV10": [-0.04, 1.28, -0.7, 1.7, 3.4], "optB88-vdW": [-0.48, 1.08, 1.4, 3.4, 4.8], "RPBE": [-0.28, 1.17, 0.5, 2.6, 4.1], "bonds_at_the_saddle": "Ni–P 2.61 Å", "log10_prefactor": 12.9}, {"step": "Ni(PF3)* → Ni* + PF3*", "times": "2", "rev-vdW-DF2": [-0.16, 0.94, 3.2, 4.9, 6.1], "r²SCAN+rVV10": [0.12, 1.12, 1.4, 3.4, 4.8], "optB88-vdW": [-0.28, 0.9, 3.7, 5.3, 6.5], "RPBE": [0.01, 0.95, 3.1, 4.9, 6.1], "bonds_at_the_saddle": "Ni–P 2.98 Å", "log10_prefactor": 13.2}, {"step": "PF3* → PF2* + F*", "times": "8", "note": "Its lowest proposed path had no saddle. Any further barrier is the height of a pose on that path over the lowest one. In DFT further bonds parted beyond its top.", "rev-vdW-DF2": [0.0, 13.0, 13.1, 13.1], "r²SCAN+rVV10": [-0.87, 0.0, 13.0, 13.1, 13.1], "optB88-vdW": [-0.78, 0.0, 13.0, 13.1, 13.1], "RPBE": [-0.94, 0.0, 13.0, 13.1, 13.1], "log10_prefactor": 13.1}, {"step": "PF2* → PF* + F*", "times": "8", "note": "Its lowest proposed path had no saddle. Any further barrier is the height of a pose on that path over the lowest one. In DFT further bonds parted beyond its top.", "rev-vdW-DF2": [-2.06, 0.0, 13.0, 13.1, 13.1], "r²SCAN+rVV10": [-2.21, 0.0, 13.0, 13.1, 13.1], "optB88-vdW": [-2.06, 0.0, 13.0, 13.1, 13.1], "RPBE": [-2.09, 0.0, 13.0, 13.1, 13.1], "log10_prefactor": 13.1}, {"step": "PF* → F* + P*", "times": "8", "rev-vdW-DF2": [-2.32, 0.39, 8.6, 9.3, 9.8], "r²SCAN+rVV10": [-2.53, 0.47, 7.8, 8.7, 9.3], "optB88-vdW": [-2.42, 0.35, 9.0, 9.7, 10.1], "RPBE": [-2.19, 0.46, 7.9, 8.7, 9.3], "bonds_at_the_saddle": "F–P 1.80 Å", "log10_prefactor": 12.8}, {"step": "Ni* → Ni(s)", "times": "2", "reaction_energy_eV": {"rev-vdW-DF2": 0.06, "r²SCAN+rVV10": -0.2, "optB88-vdW": 0.13, "RPBE": 0.2}}, {"step": "3/4 Ni(s) + Al* → 1/4 Ni3Al4(s)", "times": "8/3", "reaction_energy_eV": {"rev-vdW-DF2": -1.03, "r²SCAN+rVV10": -1.13, "optB88-vdW": -0.97, "RPBE": -0.96}}, {"step": "2 Ni3Al4(s) + Al* → 3 Ni2Al3(s)", "times": "1/3", "reaction_energy_eV": {"rev-vdW-DF2": -0.41, "r²SCAN+rVV10": -0.43, "optB88-vdW": -0.48, "RPBE": -0.31}}]}, {"dose": "Al(CH3)2Cl", "sum": "27 [Al(CH3)2Cl]2(g) + 24 F* → 24 Al(CH3)2F(g) + 27 Al(CH3)Cl2(g) + 3 Al* + 99/2 H2(g) + 33 C*", "steps": [{"step": "[Al(CH3)2Cl]2(g) → 2 Al(CH3)2Cl*", "times": "27", "rev-vdW-DF2": [-2.13, 0.0, 4.4, 2.6, 1.0], "r²SCAN+rVV10": [-2.23, 0.0, 4.7, 3.8, 2.2], "optB88-vdW": [-2.18, 0.0, 4.5, 3.0, 1.4], "RPBE": [-0.93, 0.0, 1.1, -0.5, -1.6]}, {"step": "Al(CH3)2Cl* → Al(CH3)Cl* + CH3*", "times": "54", "rev-vdW-DF2": [-0.25, 10.4, 10.8, 11.1], "r²SCAN+rVV10": [-0.2, 0.25, 10.3, 10.7, 11.0], "optB88-vdW": [-0.27, 10.5, 10.9, 11.2], "RPBE": [-0.36, 0.26, 10.1, 10.6, 10.9], "bonds_at_the_saddle": "Al–C 2.73 Å", "log10_prefactor": 12.9}, {"step": "Al(CH3)Cl* → Al(CH3)* + Cl*", "times": "24", "rev-vdW-DF2": [-0.47, 0.03, 12.2, 12.3, 12.3], "r²SCAN+rVV10": [-0.56, 0.0, 12.6, 12.6, 12.6], "optB88-vdW": [-0.46, 0.04, 12.1, 12.1, 12.2], "RPBE": [-0.53, 0.02, 12.2, 12.3, 12.3], "bonds_at_the_saddle": "Al–Cl 2.71 Å", "log10_prefactor": 12.5}, {"step": "Al(CH3)Cl* → AlCl* + CH3*", "times": "3", "rev-vdW-DF2": [-0.35, 0.42, 8.0, 8.7, 9.3], "r²SCAN+rVV10": [-0.4, 0.35, 8.7, 9.4, 9.8], "optB88-vdW": [-0.36, 0.45, 7.7, 8.5, 9.1], "RPBE": [-0.53, 0.44, 7.8, 8.6, 9.2], "bonds_at_the_saddle": "Al–C 2.52 Å", "log10_prefactor": 12.5}, {"step": "Al(CH3)* + F* → Al(CH3)F*", "times": "24", "rev-vdW-DF2": [0.29, 6.0, 7.2, 8.1], "r²SCAN+rVV10": [0.26, 0.78, 4.7, 6.1, 7.2], "optB88-vdW": [0.3, 0.64, 6.2, 7.4, 8.2], "RPBE": [0.35, 0.67, 5.9, 7.1, 8.0], "bonds_at_the_saddle": "Al–F 2.77 Å", "log10_prefactor": 13.0}, {"step": "Al(CH3)F* + CH3* → Al(CH3)2F*", "times": "24", "rev-vdW-DF2": [0.22, 0.46, 7.2, 8.1, 8.7], "r²SCAN+rVV10": [0.3, 0.49, 6.8, 7.8, 8.4], "optB88-vdW": [0.17, 0.47, 7.1, 7.9, 8.6], "RPBE": [0.61, 5.6, 6.7, 7.5], "bonds_at_the_saddle": "Al–C 2.62 Å", "log10_prefactor": 12.1}, {"step": "Al(CH3)2F* → Al(CH3)2F(g)", "times": "24", "rev-vdW-DF2": [1.71, 1.71, -0.5, 2.5, 4.6], "r²SCAN+rVV10": [1.87, 1.87, -2.2, 1.2, 3.5], "optB88-vdW": [1.82, 1.82, -1.7, 1.6, 3.8], "RPBE": [1.11, 1.11, 5.9, 7.8, 9.1], "log10_prefactor": 17.6}, {"step": "AlCl* → Al* + Cl*", "times": "3", "rev-vdW-DF2": [-0.33, 0.41, 8.2, 8.9, 9.4], "r²SCAN+rVV10": [-0.34, 0.52, 6.9, 7.9, 8.6], "optB88-vdW": [-0.32, 0.39, 8.3, 9.0, 9.5], "RPBE": [-0.12, 0.69, 5.1, 6.4, 7.3], "bonds_at_the_saddle": "Al–Cl 3.09 Å", "log10_prefactor": 12.5}, {"step": "Al(CH3)Cl* + Cl* → Al(CH3)Cl2*", "times": "27", "rev-vdW-DF2": [-0.18, 0.2, 10.6, 11.0, 11.2], "r²SCAN+rVV10": [-0.21, 0.24, 10.2, 10.6, 10.9], "optB88-vdW": [-0.22, 0.16, 10.9, 11.3, 11.5], "RPBE": [-0.1, 0.25, 10.1, 10.5, 10.9], "bonds_at_the_saddle": "Al–Cl 3.44 Å", "log10_prefactor": 12.7}, {"step": "Al(CH3)Cl2* → Al(CH3)Cl2(g)", "times": "27", "rev-vdW-DF2": [2.36, 2.36, -7.4, -3.2, -0.2], "r²SCAN+rVV10": [2.47, 2.47, -8.5, -4.1, -1.0], "optB88-vdW": [2.45, 2.45, -8.3, -3.9, -0.9], "RPBE": [1.61, 1.61, 0.7, 3.5, 5.4], "log10_prefactor": 17.6}, {"step": "CH3* → CH2* + H*", "times": "33", "rev-vdW-DF2": [-0.02, 1.44, -1.7, 0.7, 2.4], "r²SCAN+rVV10": [0.0, 1.56, -2.9, -0.3, 1.5], "optB88-vdW": [-0.07, 1.49, -2.2, 0.3, 2.1], "RPBE": [0.02, 1.5, -2.4, 0.2, 1.9], "bonds_at_the_saddle": "C–H 1.63 Å", "log10_prefactor": 13.4}, {"step": "CH2* → CH* + H*", "times": "33", "rev-vdW-DF2": [-0.58, 1.22, 1.4, 3.5, 4.9], "r²SCAN+rVV10": [-0.78, 1.17, 2.0, 4.0, 5.4], "optB88-vdW": [-0.6, 1.27, 1.0, 3.1, 4.6], "RPBE": [-0.43, 1.39, -0.3, 2.1, 3.7], "bonds_at_the_saddle": "C–H 1.60 Å", "log10_prefactor": 14.3}, {"step": "CH* → C* + H*", "times": "33", "rev-vdW-DF2": [0.57, 1.95, -6.3, -2.9, -0.5], "r²SCAN+rVV10": [0.58, 2.11, -8.0, -4.3, -1.7], "optB88-vdW": [0.5, 1.93, -6.1, -2.7, -0.3], "RPBE": [0.61, 2.03, -7.1, -3.6, -1.0], "bonds_at_the_saddle": "C–H 1.79 Å", "log10_prefactor": 14.3}, {"step": "2 H* → H2*", "times": "99/2", "rev-vdW-DF2": [0.8, 1.05, 2.4, 4.2, 5.6], "r²SCAN+rVV10": [0.92, 1.19, 0.9, 3.0, 4.5], "optB88-vdW": [0.87, 1.13, 1.5, 3.5, 5.0], "RPBE": [0.73, 1.05, 2.3, 4.2, 5.6], "bonds_at_the_saddle": "H–H 0.92 Å", "log10_prefactor": 13.4}, {"step": "H2* → H2(g)", "times": "99/2", "rev-vdW-DF2": [0.05, 0.05, 11.5, 11.4, 11.3], "r²SCAN+rVV10": [0.05, 0.05, 11.5, 11.4, 11.3], "optB88-vdW": [0.06, 0.06, 11.3, 11.3, 11.2], "RPBE": [-0.01, 0.0, 12.1, 11.9, 11.8], "log10_prefactor": 11.8}]}, {"dose": "H2", "sum": "45 H2(g) + 33 C* + 8 P* → 33/2 C2H4(g) + 8 PH3(g)", "steps": [{"step": "H2(g) → H2*", "times": "45", "rev-vdW-DF2": [-0.05, 0.0, 5.8, 5.7, 5.7], "r²SCAN+rVV10": [-0.05, 0.0, 5.8, 5.7, 5.7], "optB88-vdW": [-0.06, 0.0, 5.8, 5.7, 5.7], "RPBE": [0.01, 0.01, 5.8, 5.7, 5.7]}, {"step": "H2* → 2 H*", "times": "45", "rev-vdW-DF2": [-0.8, 0.24, 8.2, 8.4, 8.6], "r²SCAN+rVV10": [-0.92, 0.27, 7.9, 8.2, 8.4], "optB88-vdW": [-0.87, 0.26, 8.0, 8.3, 8.5], "RPBE": [-0.73, 0.32, 7.3, 7.7, 8.0], "bonds_at_the_saddle": "H–H 0.92 Å", "log10_prefactor": 10.6}, {"step": "C* + H* → CH*", "times": "33", "rev-vdW-DF2": [-0.57, 1.39, -1.4, 1.1, 2.9], "r²SCAN+rVV10": [-0.58, 1.54, -3.0, -0.2, 1.8], "optB88-vdW": [-0.5, 1.44, -1.9, 0.7, 2.5], "RPBE": [-0.61, 1.41, -1.7, 0.9, 2.7], "bonds_at_the_saddle": "C–H 1.79 Å", "log10_prefactor": 13.3}, {"step": "CH* + H* → CH2*", "times": "33", "rev-vdW-DF2": [0.58, 1.8, -5.9, -2.6, -0.2], "r²SCAN+rVV10": [0.78, 1.95, -7.5, -3.9, -1.3], "optB88-vdW": [0.6, 1.87, -6.7, -3.2, -0.8], "RPBE": [0.43, 1.81, -6.0, -2.7, -0.3], "bonds_at_the_saddle": "C–H 1.60 Å", "log10_prefactor": 13.3}, {"step": "2 CH2* → C2H4*", "times": "33/2", "rev-vdW-DF2": [1.93, -7.4, -3.8, -1.2], "r²SCAN+rVV10": [0.25, 2.03, -8.4, -4.6, -2.0], "optB88-vdW": [0.29, 1.98, -7.8, -4.1, -1.6], "RPBE": [0.29, 2.02, -8.2, -4.5, -1.8], "bonds_at_the_saddle": "C–C 2.36 Å", "log10_prefactor": 13.2}, {"step": "C2H4* → C2H4(g)", "times": "33/2", "rev-vdW-DF2": [1.66, 1.66, -0.6, 2.4, 4.4], "r²SCAN+rVV10": [1.77, 1.77, -1.8, 1.4, 3.6], "optB88-vdW": [1.71, 1.71, -1.1, 2.0, 4.1], "RPBE": [1.17, 1.17, 4.6, 6.7, 8.1], "log10_prefactor": 16.9}, {"step": "H* + P* → PH*", "times": "8", "rev-vdW-DF2": [1.06, 1.34, -1.0, 1.4, 3.2], "r²SCAN+rVV10": [1.18, 1.47, -2.4, 0.3, 2.2], "optB88-vdW": [1.14, 1.41, -1.7, 0.9, 2.7], "RPBE": [0.98, 1.37, -1.3, 1.2, 2.9], "bonds_at_the_saddle": "P–H 1.72 Å", "log10_prefactor": 13.2}, {"step": "PH* + H* → PH2*", "times": "8", "rev-vdW-DF2": [0.41, 1.26, 0.2, 2.4, 4.0], "r²SCAN+rVV10": [0.48, 1.47, -2.1, 0.6, 2.4], "optB88-vdW": [0.41, 1.27, 0.1, 2.3, 4.0], "RPBE": [0.44, 1.33, -0.6, 1.8, 3.5], "bonds_at_the_saddle": "P–H 1.80 Å", "log10_prefactor": 13.5}, {"step": "PH2* + H* → PH3*", "times": "8", "rev-vdW-DF2": [1.14, 1.48, -2.5, 0.3, 2.2], "r²SCAN+rVV10": [1.26, 1.64, -4.2, -1.2, 1.0], "optB88-vdW": [1.18, 1.54, -3.1, -0.3, 1.7], "RPBE": [1.11, 1.47, -2.4, 0.4, 2.3], "bonds_at_the_saddle": "P–H 1.55 Å", "log10_prefactor": 13.3}, {"step": "PH3* → PH3(g)", "times": "8", "rev-vdW-DF2": [0.73, 0.73, 8.1, 9.3, 10.1], "r²SCAN+rVV10": [0.78, 0.78, 7.6, 8.8, 9.7], "optB88-vdW": [0.74, 0.74, 8.0, 9.2, 10.0], "RPBE": [0.36, 0.36, 12.1, 12.5, 12.8], "log10_prefactor": 15.7}]}]}, "competing_reactions": {"fastest_steps_of_each_reactant_and_ligand": {"Ni(PF3)4*": [{"step": "Ni(PF3)4* → Ni(PF3)4(g)", "rev-vdW-DF2": [0.5, 0.5, 12.2, 12.9, 13.1], "r²SCAN+rVV10": [0.57, 0.57, 11.5, 12.3, 12.9], "optB88-vdW": [0.68, 0.68, 10.3, 11.4, 12.1], "RPBE": [-0.2, 0.0, 13.0, 13.1, 13.1], "log10_prefactor": 17.3}, {"step": "Ni(PF3)4* → Ni(PF3)3* + PF3*", "values": "as above"}], "Al(CH3)2Cl*": [{"step": "Al(CH3)2Cl* → Al(CH3)Cl* + CH3*", "values": "as above"}, {"step": "Al(CH3)2Cl* → Al(CH3)2* + Cl*", "rev-vdW-DF2": [-0.07, 0.26, 10.1, 10.5, 10.9], "r²SCAN+rVV10": [-0.16, 0.26, 10.1, 10.5, 10.9], "optB88-vdW": [-0.02, 0.28, 9.8, 10.3, 10.7], "RPBE": [-0.14, 0.25, 10.1, 10.6, 10.9], "bonds_at_the_saddle": "Al–Cl 3.00 Å", "log10_prefactor": 12.8}, {"step": "Al(CH3)2Cl* → Al(CH3)2Cl(g)", "rev-vdW-DF2": [1.71, 1.71, 0.4, 3.4, 5.5], "r²SCAN+rVV10": [1.84, 1.84, -1.0, 2.3, 4.5], "optB88-vdW": [1.76, 1.76, -0.1, 3.0, 5.1], "RPBE": [0.93, 0.93, 8.6, 10.2, 11.3], "log10_prefactor": 18.4}], "H2*": [{"step": "H2* → H2(g)", "values": "as above"}, {"step": "H2* → 2 H*", "values": "as above"}], "PF3*": [{"step": "PF3* → PF2* + F*", "values": "as above"}, {"step": "PF3* → PF3(g)", "rev-vdW-DF2": [1.82, 1.82, -2.6, 0.6, 2.9], "r²SCAN+rVV10": [1.93, 1.93, -3.8, -0.3, 2.0], "optB88-vdW": [1.91, 1.91, -3.5, -0.1, 2.2], "RPBE": [1.19, 1.19, 4.1, 6.1, 7.6], "log10_prefactor": 16.6}], "CH3*": [{"step": "CH3* → CH2* + H*", "values": "as above"}, {"step": "CH3* → CH3(g)", "rev-vdW-DF2": [2.63, 2.63, -11.2, -6.5, -3.3], "r²SCAN+rVV10": [2.53, 2.53, -10.2, -5.7, -2.6], "optB88-vdW": [2.64, 2.64, -11.3, -6.7, -3.4], "RPBE": [2.27, 2.27, -7.3, -3.3, -0.6], "log10_prefactor": 16.6}]}, "the_precursor_alone": {"about": "One dose and purge of the precursor on the clean face at 400 °C, in rev-vdW-DF2's simulation.", "gases_given_off_less_taken_up_per_nm2": {"Ni(PF3)4(g)": -0.068, "AlF(g)": 0.053}, "left_on_each_nm2": {"F*": 0.76, "Al*": 0.39, "P*": 0.27}, "one_of_its_routes": "4 Ni2Al3(s) + Ni(PF3)4(g) → 3 Ni3Al4(s) + 12 F* + 4 P*", "steps": [{"step": "Ni(PF3)4(g) → Ni(PF3)4*", "values": "as above"}, {"step": "Ni(PF3)4* → Ni(PF3)3* + PF3*", "values": "as above"}, {"step": "Ni(PF3)3* → Ni(PF3)2* + PF3*", "values": "as above"}, {"step": "Ni(PF3)2* → Ni(PF3)* + PF3*", "values": "as above"}, {"step": "Ni(PF3)* → Ni* + PF3*", "values": "as above"}, {"step": "PF3* → PF2* + F*", "times": "4", "values": "as above"}, {"step": "PF2* → PF* + F*", "times": "4", "values": "as above"}, {"step": "PF* → F* + P*", "times": "4", "values": "as above"}, {"step": "Ni* → Ni(s)", "values": "as above"}, {"step": "3 Ni2Al3(s) → 2 Ni3Al4(s) + Al*", "times": "3/2", "reaction_energy_eV": {"rev-vdW-DF2": 0.41, "r²SCAN+rVV10": 0.43, "optB88-vdW": 0.48, "RPBE": 0.31}}, {"step": "2/3 Ni(s) + Al* → 1/3 Ni2Al3(s)", "times": "3/2", "reaction_energy_eV": {"rev-vdW-DF2": -0.96, "r²SCAN+rVV10": -1.05, "optB88-vdW": -0.91, "RPBE": -0.89}}]}, "by_thermodynamics": {"about": "Each reactant's most favourable overall reaction by itself or with the film, whatever its rate, among the calculated solids and this network's gases, by rev-vdW-DF2's free energy at 300 °C.", "Ni(PF3)4": {"reaction": "9 Ni2Al3(s) + Ni(PF3)4(g) → 4 AlF3(s) + 19 NiAl(s) + 4 AlP(s)", "electronic energy, and free energy at 200, 300 and 400 °C with each gas at 1 bar, in eV": {"rev-vdW-DF2": [-21.88, -20.61, -20.35, -20.09], "r²SCAN+rVV10": [-24.06, -22.79, -22.53, -22.26], "optB88-vdW": [-23.24, -21.97, -21.71, -21.44], "RPBE": [-17.87, -16.6, -16.34, -16.07]}, "agreement": "The functionals agree on the sign at 300 °C, where they differ by up to 6.19 eV, or 31% of its mean size."}, "Al(CH3)2Cl": {"reaction": "Al(CH3)2Cl(g) → 1/6 Al4C3(s) + 1/3 AlCl3(s) + 3/2 CH4(g)", "electronic energy, and free energy at 200, 300 and 400 °C with each gas at 1 bar, in eV": {"rev-vdW-DF2": [-1.28, -1.12, -1.09, -1.06], "r²SCAN+rVV10": [-1.42, -1.27, -1.24, -1.2], "optB88-vdW": [-1.3, -1.15, -1.12, -1.08], "RPBE": [-0.7, -0.54, -0.51, -0.48]}, "agreement": "The functionals agree on the sign at 300 °C, where they differ by up to 0.73 eV, or 74% of its mean size."}, "H2": "none"}, "decomposition_in_the_gas": {"method": "Single points in Gaussian bases in our DFT code, on PBE0-D3(BJ) structures, for the single steps that a search with the learned potential OrbMol-v2 found likeliest. Saddles have transition-state theory's rates, and bonds that break without one a ceiling, from rejoining at every collision. The rates are for 10 Pa of the vapour in 100 Pa of N2, and are forward ones alone, so less is lost where the products rejoin. Surfaces, chains and routes of several steps aren't counted, and can be far faster. Against 5 measured rates of silanes' and aluminium alkyls' eliminations at high pressure, the rates were off by a mean factor of 18.1 in ωB97M-V, 19.8 in PBE0-D3(BJ) and 86.0 in r²SCAN-D4. As free-energy barriers, in ωB97M-V, 8 differences between them of over 0.2 eV (0.68 on average) were 29% off, and 100% had the right sign. So ωB97M-V missed our pass mark (tenfold, with differences under 50% off and 85% right in sign). No transition metal's rate was checked, nor the slowing at low pressure. These rates aren't in the simulation.", "Ni(PF3)4": {"fastest_at_400_°C": "Ni(PF3)4 → Ni(PF3)3 + PF3", "log10 of a ceiling on the calculated channels' forward rate per second at 200, 300 and 400 °C": {"ωB97M-V": [4.4, 6.3, 6.7], "PBE0-D3(BJ)": [3.4, 6.0, 6.6], "r²SCAN-D4": [0.8, 4.1, 6.1], "ωB97M(2)": [-0.8, 2.8, 5.3], "CCSD(T)": [2.4, 5.4, 6.5]}}, "Al(CH3)2Cl": {"fastest_at_400_°C": "Al(CH3)2Cl → Al(CH3)Cl + CH3", "doubts": ["Some of these results are doubtful; see the notes after them."], "log10 of a ceiling on the calculated channels' forward rate per second at 200, 300 and 400 °C": {"ωB97M-V": [-21.8, -14.8, -9.9], "PBE0-D3(BJ)": [-19.4, -12.7, -8.2], "r²SCAN-D4": [-18.0, -11.5, -7.2], "ωB97M(2)": [-21.3, -14.4, -9.6], "CCSD(T)": [-20.6, -13.8, -9.1]}, "notes_on_the_results": {"doubts": ["The splitting of Al2(CH3)4Cl2 isn't counted as decomposition. In ωB97M-V, 0.942% of the formula units in 10 Pa are single Al(CH3)2Cl at 100 °C, and 100% at 400 °C. The total lacks their reactions with each other, and the oligomers' own channels."]}}, "H2": {"fastest_at_400_°C": "H2 → 2 H", "log10 of a ceiling on the calculated channels' forward rate per second at 200, 300 and 400 °C": {"ωB97M-V": [-39.8, -31.6, -25.8], "PBE0-D3(BJ)": [-38.0, -30.1, -24.5], "r²SCAN-D4": [-39.4, -31.3, -25.6], "ωB97M(2)": [-39.8, -31.6, -25.8], "CCSD(T)": [-40.2, -31.9, -26.1]}}}}, "simulated_growth": {"about": "Simulated every 25 °C. Growth is the metal's atoms a nm² in the last cycle, and counts from 0.15. It's unlimited, as in chemical vapour deposition, if it's over 30 or if a dose of the precursor by itself still deposits over a quarter as much after 200 to 1,900 s of it, on the shared steps, which lack any traps or routes that this cycle's add. That deposit may then still be changing, by tenfold or more. What one reactant deposits otherwise is named at about that share, and etching is a net loss of the metal. Such rates assume an endless supply of gas. Self-limited growth needn't be saturated, since the cycle may clear the residues that stop a reactant by itself. A window is where growth is self-limited, the metal's share of the deposit is within 9 at.% of the film's, the precursor doesn't go on depositing with its residues, and no foreign solid is named. One is named only if it's favoured at the end of every dose (in unlimited growth, of the precursor's), among the elements and the incomplete set of compounds, nearly all binary, that were calculated. The face also has to hold over one atom a nm² of each of its foreign elements, even if only in whole ligands, so a solid may be favoured within a window too. Of several, the one that gains most for each of its atoms is named, though another may be more stable. All four functionals put every checked deposition from a halide, a carbonyl or RuO4 too far uphill, by about half of its enthalpy's mean size, so a lack of growth, or etching, may be false even where they agree.", "doubt": "Near or below the simulated amounts of C*, DFT's layers rebuild the face or react, so their saturation is unsure, and a real face may go on reacting.", "rev-vdW-DF2": {"outcomes": {"50 to 100 °C": "no growth of Ni2Al3", "125 to 275 °C": "no growth of Ni2Al3, with solid C favoured", "300 to 450 °C": "no growth of Ni2Al3, with solid C favoured; the co-reactant by itself, from the clean face, goes on depositing its own metal", "475 to 575 °C": "the cycles deposit an excess of the co-reactant's metal, with solid C favoured; the co-reactant by itself, from the clean face, goes on depositing its own metal", "600 to 650 °C": "the cycles deposit an excess of the co-reactant's metal, with solid Al4C3 favoured; the co-reactant by itself, from the clean face, goes on depositing its own metal"}, "°C": [100, 150, 200, 250, 300, 350, 400], "Ni in a cycle": [0, 0, 0, 0, 0, 0, 0], "Al in a cycle": [0, 0, 0, -0.015, 0, 0, 0], "Ni from the precursor alone": [0, 0, 0, 0, 0, 0, 0], "atoms from Al(CH3)2Cl alone, in one dose after a long exposure of the clean face": [0, 0, 0, 0, 0.79, 7.2, 44], "still_changing_in_the_last_cycle": "250 and 475 °C", "where_the_film_loses_almost_only_Al,_which_can't_last": "450 °C", "at_400_°C_where_the_cycles_give_no_growth": {"left_on_each_nm2": {"CH*": 3.8, "Al*": 3.3, "Cl*": 0.96, "P*": 0.28}, "most_limiting_step": "Ni(PF3)4* → Ni(PF3)3* + PF3*, in the dose and purge of Ni(PF3)4. Its barrier on the bare face is 0.77 eV. Made ten times faster both ways, it raises the growth a few cycles later from 3.1e-05 to 0.00031, the most of 45 tried that pile up no residue. Over the last 20 of 200 more cycles the mean growth is 0.00031 with that haste, and 3.1e-05 without."}}, "r²SCAN+rVV10": {"outcomes": {"50 to 125 °C": "no growth of Ni2Al3", "150 °C": "no growth of Ni2Al3, with solid Al4C3 favoured", "175 to 250 °C": "no growth of Ni2Al3, with solid C favoured", "275 °C": "no growth of Ni2Al3, with solid C favoured; the co-reactant by itself, from the clean face, goes on depositing its own metal", "300 to 450 °C": "the cycles deposit an excess of the co-reactant's metal, with solid C favoured; the co-reactant by itself, from the clean face, goes on depositing its own metal", "475 to 650 °C": "the cycles deposit an excess of the co-reactant's metal, with solid Al4C3 favoured; the co-reactant by itself, from the clean face, goes on depositing its own metal"}, "°C": [100, 150, 200, 250, 300, 350, 400], "Ni in a cycle": [0, 0, 0, 0, 0, 0, 0], "Al in a cycle": [0, 0, 0, 0.037, 1.1, 11, 78], "Ni from the precursor alone": [0, 0, 0, 0, 0, 0, 0], "atoms from Al(CH3)2Cl alone, in one dose after a long exposure of the clean face": [0, 0, 0, 0.058, 1.7, 84, 470], "at_275_°C_where_the_cycles_give_no_growth": {"left_on_each_nm2": {"Al*": 6.2, "CH*": 4.3, "Al(CH3)*": 3.8, "Cl*": 0.79}}}, "optB88-vdW": {"outcomes": {"50 to 100 °C": "no growth of Ni2Al3", "125 °C": "no growth of Ni2Al3, with solid Al4C3 favoured", "150 to 275 °C": "no growth of Ni2Al3, with solid C favoured", "300 to 500 °C": "no growth of Ni2Al3, with solid C favoured; the co-reactant by itself, from the clean face, goes on depositing its own metal", "525 °C": "the cycles deposit an excess of the co-reactant's metal, with solid C favoured; the co-reactant by itself, from the clean face, goes on depositing its own metal", "550 to 575 °C": "the cycles deposit an excess of the co-reactant's metal, with solid Al4C3 favoured; the co-reactant by itself, from the clean face, goes on depositing its own metal", "600 to 650 °C": "the cycles deposit an excess of the co-reactant's metal, with solid AlP favoured; the co-reactant by itself, from the clean face, goes on depositing its own metal"}, "°C": [100, 150, 200, 250, 300, 350, 400], "Ni in a cycle": [0, 0, 0, 0, 0, 0, 0], "Al in a cycle": [0, 0, 0, 0, 0, 0, 0], "Ni from the precursor alone": [0, 0, 0, 0, 0, 0, -0.016], "atoms from Al(CH3)2Cl alone, in one dose after a long exposure of the clean face": [0, 0, 0, 0, 0.5, 5.4, 35], "still_changing_in_the_last_cycle": "525 to 550 °C", "at_400_°C_where_the_cycles_give_no_growth": {"left_on_each_nm2": {"Al*": 4.1, "CH*": 2.9, "P*": 0.91}, "most_limiting_step": "The face is still slowly filling with P, of which the doses remove less than they bring."}}, "RPBE": {"outcomes": {"50 to 125 °C": "no growth of Ni2Al3", "150 to 225 °C": "no growth of Ni2Al3, with solid C favoured", "250 to 275 °C": "no growth of Ni2Al3, with solid C favoured; the co-reactant by itself, from the clean face, goes on depositing its own metal", "300 to 650 °C": "the cycles deposit an excess of the co-reactant's metal, with solid C favoured; the co-reactant by itself, from the clean face, goes on depositing its own metal"}, "°C": [100, 150, 200, 250, 300, 350, 400], "Ni in a cycle": [0, 0, 0, 0, 0, 0, 0], "Al in a cycle": [-0.0069, -0.011, 0, 0, 3.1, 21, 84], "Ni from the precursor alone": [0, 0, 0, 0, 0, 0, 0], "atoms from Al(CH3)2Cl alone, in one dose after a long exposure of the clean face": [0, 0, 0, 0.27, 2.3, 47, 230], "still_changing_in_the_last_cycle": "150 and 325 °C", "where_the_film_loses_almost_only_Al,_which_can't_last": "100 to 125 °C", "at_275_°C_where_the_cycles_give_no_growth": {"left_on_each_nm2": {"Al*": 11, "CH*": 3.7, "CH2*": 1.1, "Al(CH3)*": 0.95}}}, "rev-vdW-DF2, if every adsorbate crowds every other": {"50 to 150 °C": "no growth of Ni2Al3", "175 to 200 °C": "no growth of Ni2Al3, with solid Al4C3 favoured", "225 to 650 °C": "no growth of Ni2Al3, with solid C favoured"}, "rev-vdW-DF2, if a metal atom can join or leave the film with one halogen, as at a kink": {"50 to 100 °C": "no growth of Ni2Al3", "125 to 275 °C": "no growth of Ni2Al3, with solid C favoured", "300 to 450 °C": "no growth of Ni2Al3, with solid C favoured; the co-reactant by itself, from the clean face, goes on depositing its own metal", "475 to 575 °C": "the cycles deposit an excess of the co-reactant's metal, with solid C favoured; the co-reactant by itself, from the clean face, goes on depositing its own metal", "600 to 650 °C": "the cycles deposit an excess of the co-reactant's metal, with solid Al4C3 favoured; the co-reactant by itself, from the clean face, goes on depositing its own metal"}}, "one_simulated_cycle": {"about": "Cycle 100 of rev-vdW-DF2's simulation at 400 °C, on each nm². Only the largest amounts are given.", "doses": [{"dose": "Ni(PF3)4", "gases_given_off_less_taken_up": {"H2(g)": 0.05, "AlCl(g)": 0.019}, "left_after_its_purge": {"CH*": 3.7, "Al*": 3.2, "Cl*": 0.94, "C*": 0.35, "P*": 0.28}, "change_in_solids": {}}, {"dose": "Al(CH3)2Cl", "gases_given_off_less_taken_up": {"Al(CH3)2Cl(g)": -130000, "Al(CH3)3(g)": 66000, "Al(CH3)Cl2(g)": 66000, "CH3(g)": 44, "[Al(CH3)2Cl]2(g)": -38, "AlCl(g)": 19, "AlH(CH3)2(g)": 8.4}, "left_after_its_purge": {"C*": 8.7, "Al*": 4.2, "Cl*": 1.2, "CH*": 0.33, "P*": 0.28, "Al(CH3)*": 0.17}, "change_in_solids": {"NiAl3(s)": 0.15, "Ni2Al3(s)": -0.052}}, {"dose": "H2", "gases_given_off_less_taken_up": {"H2(g)": -8.0, "Al(CH3)3(g)": 1.1, "C2H2(g)": 0.62, "Al(CH3)2Cl(g)": 0.18, "C2H4(g)": 0.15, "CH3(g)": 0.096, "CH4(g)": 0.068}, "left_after_its_purge": {"CH*": 3.8, "Al*": 3.3, "Cl*": 0.96, "P*": 0.28, "C*": 0.25}, "change_in_solids": {"NiAl3(s)": -0.15, "Ni2Al3(s)": 0.052}}]}, "simulated_window_up_to_400_°C": {"rev-vdW-DF2": "none", "r²SCAN+rVV10": "none", "optB88-vdW": "none", "RPBE": "none", "agreement": "No functional has one.", "rev-vdW-DF2, if every adsorbate crowds every other": "none", "rev-vdW-DF2, if a metal atom can join or leave the film with one halogen, as at a kink": "none"}}